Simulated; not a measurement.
{"formula": "Ca7Bi3O2", "space_group": "Cmmm", "property": "plasma frequency and Fermi velocity", "method": {"name": "r²SCAN+rVV10", "program": "The DFT code and BoltzTraP2 26.3.1", "known_error": "In our tests on 28 metals, its plasma frequencies missed the measured ones by 13% in the median and were mostly too high, most of all in the magnets Fe and FeSn, at 1.7 and 2.6 times the measured."}, "notes": ["BoltzTraP2 interpolated the bands from 345 irreducible k-points. The sums over the Fermi surface are at 300 K, without spin–orbit coupling. The plasma frequency is Drude's, unscreened. All electrons are taken to have one mean free path λ, which isn't calculated. Correlations that make electrons heavier are left out."], "structure": {"cell": {"a": 4.802, "b": 26.318, "c": 4.657}, "sites": [["Ca", "2a", 0, 0, 0], ["Ca", "4i", 0, 0.1985, 0], ["Ca", "4i", 0, 0.4054, 0], ["Ca", "4j", 0, 0.0957, 0.5], ["Bi", "2c", 0.5, 0, 0.5], ["Bi", "4j", 0, 0.3165, 0.5], ["O", "4i", 0, 0.0897, 0]], "relaxed_in": "r²SCAN+rVV10", "starting_structure": "a calculated one from the Alexandria database"}, "values": {"plasma_frequency_eV": 2.12, "rms_fermi_velocity_1e5_m_per_s": 3.61, "resistivity_times_mean_free_path_1e-16_ohm_m2": 41.3, "lowest_plasma_frequency_eV": 0.78, "highest_plasma_frequency_eV": 2.71, "resistivity_times_mean_free_path_along_best_axis_1e-16_ohm_m2": 25.4, "resistivity_times_mean_free_path_along_worst_axis_1e-16_ohm_m2": 279}, "ground_state": {"method": "r²SCAN+rVV10", "program": "dft", "energy_above_hull_meV_per_atom": 114, "magnetic_order": "none"}, "notes_on_the_results": {"notes": ["The plasma frequency is 2.71 eV along c, 2.34 along a and 0.78 along b, with a root mean square of 2.12. On their own k-mesh, these sums have 0.32 states per eV and atom at the Fermi level.", "The resistivity times λ is 25.4 × 10⁻¹⁶ Ω m² along c, 33.6 along a and 279 along b, with a harmonic mean of 41.3."]}, "run_times": {"this_property": ["r²SCAN+rVV10 single point with band energies, 5 runs (12 atoms, 144 k-points): from 16 s (bands at 60 k-points) to 40 s (bands at 320 k-points) on 16 vCPUs (AMD EPYC), summing to 2.4 min.", "BoltzTraP2, band interpolation and Boltzmann transport, 3 runs (12 atoms, 8 bands): from 3 s (60 irreducible k-points) to 3 s (345 irreducible k-points) on 4 vCPUs (Intel Xeon), summing to 9 s.", "Together these used 39 vCPU-minutes."]}}